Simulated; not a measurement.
{"formula": "LaCuPO", "space_group": "P4/nmm", "property": "plasma frequency and Fermi velocity", "method": {"name": "r²SCAN", "program": "The DFT code and BoltzTraP2 26.3.1", "known_error": "In our tests on 28 metals, its plasma frequencies missed the measured ones by 13% in the median and were mostly too high, most of all in the magnets Fe and FeSn, at 1.7 and 2.6 times the measured."}, "notes": ["BoltzTraP2 interpolated the bands from 360 irreducible k-points. The sums over the Fermi surface are at 300 K, without spin–orbit coupling. The plasma frequency is Drude's, unscreened. All electrons are taken to have one mean free path λ, which isn't calculated. Correlations that make electrons heavier are left out.", "The remaining notes are on the crystal's structure and ground state.", "r²SCAN binds monovalent Cu in oxides too weakly against divalent Cu and the metal, by about 0.1 eV for each Cu atom in our test against measurement. So it makes Cu₂O unstable against CuO and Cu, though the real one is stable."], "values": {"plasma_frequency_eV": 3.41, "rms_fermi_velocity_1e5_m_per_s": 4.6, "resistivity_times_mean_free_path_1e-16_ohm_m2": 20.0, "lowest_plasma_frequency_eV": 0.65, "highest_plasma_frequency_eV": 4.15, "resistivity_times_mean_free_path_along_best_axis_1e-16_ohm_m2": 13.6, "resistivity_times_mean_free_path_along_worst_axis_1e-16_ohm_m2": 420}, "structure": {"origin_choice": 2, "cell": {"a": 4.033, "c": 8.398}, "sites": [["La", "2c", 0.25, 0.25, 0.3519], ["Cu", "2a", 0.75, 0.25, 0], ["P", "2c", 0.25, 0.25, 0.8586], ["O", "2b", 0.75, 0.25, 0.5]], "relaxed_in": "r²SCAN", "starting_structure": "a calculated one from the Alexandria database"}, "ground_state": {"method": "r²SCAN", "program": "dft", "energy_above_hull_meV_per_atom": 30, "magnetic_order": "none"}, "notes_on_the_results": {"notes": ["The plasma frequency is 4.15 eV in the ab plane and 0.65 along c, with a root mean square of 3.41. On their own k-mesh, these sums have 0.36 states per eV and atom at the Fermi level.", "The resistivity times λ is 13.6 × 10⁻¹⁶ Ω m² in the ab plane and 420 along c, with a harmonic mean of 20.0."]}, "run_times": {"this_property": ["r²SCAN single point with band energies, 2 runs (8 atoms, 300 k-points): 12 s (bands at 65 k-points) and 17 s (bands at 147 k-points) on 4 vCPUs (AMD EPYC).", "r²SCAN single point with band energies, 3 runs (8 atoms, 300 k-points): from 9 s (bands at 360 k-points) to 12 s (bands at 320 k-points) on 16 vCPUs (AMD EPYC), summing to 32 s.", "BoltzTraP2, band interpolation and Boltzmann transport, 3 runs (8 atoms, 4 bands): from 4 s (65 irreducible k-points) to 5 s (360 irreducible k-points) on 4 vCPUs (AMD EPYC), summing to 13 s.", "Together these used 11 vCPU-minutes."]}}